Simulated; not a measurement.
{"formula": "IrSbSe", "space_group": "Pca2_1", "property": "Seebeck coefficient against doping and temperature", "of": {"carriers": "holes"}, "method": {"name": "Boltzmann equation at a constant relaxation time, on HSE06's bands with spin–orbit coupling, as our own script fitted them to its levels and r²SCAN's", "program": "The DFT code and BoltzTraP2 26.3.1", "known_error": "In our only tests with gaps over 1 eV in r²SCAN, on three oxides and TiCoSb, whose gaps reach 2.2 eV, it fell short of all 14 measured coefficients, typically by a third."}, "notes": ["BoltzTraP2 interpolated the bands from 464 k-points that symmetry leaves distinct, and misses further points near the edges by about 3 meV.", "Each mass is that of one parabolic band with as many holes and the same conductivity or Seebeck coefficient.", "The values without an axis are for grains of all orientations side by side.", "While one sign of carrier conducts, the coefficient depends on how the relaxation time changes with energy, and not on its length. The second set of values has scattering in proportion to the density of states, which in doped crystals missed measurements by more, nearly always falling short, and sometimes had the wrong sign.", "The highest power factor is sought among the dopings of 10¹⁷ to 10²¹ per cm³ that give the coefficient the carriers' own sign, and leave the Fermi level within 0.5 eV of the gap.", "Doping only moves the Fermi level in the static crystal's bands, which is crude at 10²¹ per cm³. Phonon drag and polarons are left out, and whether the crystal can be so doped or so heated isn't calculated."], "caution": "Some of these results are doubtful; see the notes after them.", "values": {"net_doping_per_cm3": [1e+18, 1e+19, 1e+20, 1e+21], "seebeck_coefficient_microvolt_per_K": {"300 K": [591, 395, 213, 72], "600 K": [694, 496, 301, 123], "900 K": [742, 544, 347, 157]}, "seebeck_coefficient_with_scattering_by_density_of_states_microvolt_per_K": {"300 K": [483, 290, 126, 17], "600 K": [607, 410, 219, 62], "900 K": [671, 474, 278, 101]}, "seebeck_coefficient_by_axis_microvolt_per_K": {"a": {"300 K": [595, 399, 216, 74], "600 K": [697, 499, 304, 126], "900 K": [745, 547, 350, 160]}, "b": {"300 K": [586, 390, 209, 73], "600 K": [691, 493, 298, 120], "900 K": [738, 540, 343, 153]}, "c": {"300 K": [594, 398, 216, 71], "600 K": [696, 497, 302, 123], "900 K": [744, 546, 349, 160]}}, "conductivity_over_relaxation_time_1e18_per_ohm_m_s": {"300 K": [0.057, 0.57, 5.5, 42], "600 K": [0.043, 0.43, 4.2, 34], "900 K": [0.033, 0.33, 3.2, 27]}, "conductivity_over_relaxation_time_by_axis_1e18_per_ohm_m_s": {"a": {"300 K": [0.051, 0.51, 5.0, 38], "600 K": [0.04, 0.4, 3.9, 32], "900 K": [0.031, 0.31, 3.0, 26]}, "b": {"300 K": [0.066, 0.66, 6.3, 46], "600 K": [0.049, 0.49, 4.7, 37], "900 K": [0.037, 0.36, 3.6, 30]}, "c": {"300 K": [0.054, 0.54, 5.2, 41], "600 K": [0.042, 0.41, 4.0, 32], "900 K": [0.032, 0.32, 3.1, 26]}}, "undoped_seebeck_coefficient_microvolt_per_K": {"900 K": 47}, "undoped_seebeck_coefficient_with_scattering_by_density_of_states_microvolt_per_K": {"900 K": -668}, "undoped_seebeck_coefficient_by_axis_microvolt_per_K": {"a": {"900 K": -29}, "b": {"900 K": 118}, "c": {"900 K": 49}}, "undoped_conductivity_over_relaxation_time_1e18_per_ohm_m_s": {"900 K": 0.00068}, "undoped_conductivity_over_relaxation_time_by_axis_1e18_per_ohm_m_s": {"a": {"900 K": 0.00068}, "b": {"900 K": 0.0007}, "c": {"900 K": 0.00065}}, "undoped_carriers_of_each_sign_per_cm3": {"900 K": 1e+16}, "fermi_level_below_the_valence_band_top_eV": {"300 K": [-0.1, -0.04, 0.03, 0.14], "600 K": [-0.28, -0.16, -0.04, 0.11], "900 K": [-0.49, -0.31, -0.13, 0.08]}, "conductivity_mass_in_electron_masses": {"300 K": [0.49, 0.5, 0.51, 0.67], "600 K": [0.65, 0.65, 0.67, 0.83], "900 K": [0.85, 0.86, 0.87, 1.0]}, "seebeck_mass_in_electron_masses": {"300 K": [2.1, 2.2, 2.3, 2.5], "600 K": [2.4, 2.4, 2.4, 2.3], "900 K": [2.3, 2.3, 2.3, 2.2]}, "highest_power_factor_over_relaxation_time_1e10_W_per_m_K2_s": {"300 K": 30, "600 K": 57, "900 K": 69}, "doping_at_that_power_factor_per_cm3": {"300 K": 3e+20, "600 K": 5e+20, "900 K": 7e+20}, "seebeck_coefficient_at_that_power_factor_microvolt_per_K": {"300 K": 138, "600 K": 173, "900 K": 185}, "gap_of_these_bands_eV": 1.55}, "structure": {"cell": {"a": 6.232, "b": 6.229, "c": 6.227}, "sites": [["Ir", "4a", 0.0024, 0.2448, 0], ["Sb", "4a", 0.1227, 0.6282, 0.1224], ["Se", "4a", 0.1212, 0.1269, 0.3791]], "relaxed_in": "r²SCAN", "starting_structure": "a calculated one from the Alexandria database"}, "ground_state": {"method": "r²SCAN", "program": "dft", "energy_above_hull_meV_per_atom": 0, "magnetic_order": "none"}, "notes_on_the_results": {"notes": ["The bands are r²SCAN's, corrected by a fit to HSE06's own levels at 50 k-points. Near the edges the fit misses a point that is left out of it by about 7 meV, on average.", "The bands have a gap of 1.55 eV, against a gap of 1.12 eV in r²SCAN with spin–orbit coupling.", "Within 0.3 eV of their top, the valence bands have maxima at a point near k = (0.35, 0.35, 0) (4 valleys, in one spin–orbit branch), at a point near k = (0, 0.37, 0.33) (4 valleys, in one spin–orbit branch, 0.01 eV lower), at a point near k = (0.37, 0.33, 0) (4 valleys, in one spin–orbit branch, 0.03 eV lower), at a point near k = (0.35, 0, 0.38) (4 valleys, in one spin–orbit branch, 0.04 eV lower) and further off at other points. Here k is in the reciprocal axes of the conventional cell. Valleys with a barrier of under 15 meV between them count as one. Where the coupling parts the spins, a valley that is named for a point may lie beside it.", "The undoped values hang on the gap, and the coefficient above all on the assumption that electrons and holes have the same relaxation time. At 900 K the two sets disagree even in its sign, so the bands alone don't settle it. At 900 K they hold only for a perfect crystal, since a real one's defects can outnumber so few carriers. At 900 K the coefficient can be tens of μV/K off, since the sums count no state over 18 kT from the Fermi level. At 300 and 600 K the gap is too wide for the sums to give them.", "The remaining notes are on the crystal's structure and ground state.", "Without spin–orbit coupling, a narrow gap in r²SCAN of a compound of Sb, Te, Hg or Tl can be too wide as well as too narrow."]}, "run_times": {"this_property": ["r²SCAN+SOC single point with band energies, 11 runs (12 atoms, 36 k-points): from 7 s (bands at 5 k-points) to 62 s (bands at 69 k-points) on 16 vCPUs, summing to 5.9 min.", "Gaussian-process model of a hybrid's correction to the bands, 4 runs: 2 to 3 s each on 4 vCPUs (AMD EPYC), summing to 11 s.", "HSE06+SOC single point with band energies, 7 runs (12 atoms, 3×3×3 k-mesh, bands at 6 k-points, light settings): 2.2 to 4.3 min each on 32 vCPUs (Intel Xeon), summing to 21 min.", "BoltzTraP2, band interpolation and Boltzmann transport (12 atoms, 20 bands, 464 irreducible k-points): 3 s on 4 vCPUs (AMD EPYC).", "BoltzTraP2, band interpolation and search for valleys (12 atoms, 20 bands, 464 irreducible k-points): 2 s on 4 vCPUs (AMD EPYC).", "Together these used 13 vCPU-hours."]}}